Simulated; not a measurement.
{"formula": "K3CrF6", "space_group": "Fm-3m", "property": "refractive index and optical absorption", "method": {"name": "r²SCAN+U by independent particles, moved to HSE06's gap, without excitons, local fields, phonons or spin–orbit coupling", "program": "dft", "known_error": "We have no test on magnets, and in our tests on 54 other crystals with direct gaps over 1.2 eV, it missed the refractive index measured below the gap by 3% on average."}, "notes": ["In a magnet one shift for all transitions is crude, and those within an ion's own shell, which colour many such crystals, are missing.", "The onsets share the error of HSE06's gap. In our tests on 44 magnetic insulators of 3d metals, HSE06 missed the measured gap, mostly an edge of absorption, by 0.7 eV on average, and was usually too wide.", "The remaining notes are on the crystal's structure and ground state.", "In our tests on five chlorides and bromides, the gap in r²SCAN with a U was up to 1.5 eV too narrow. We have tested no fluoride, whose gap may be several eV too narrow.", "r²SCAN+U can choose the wrong magnetic order, or give one to a crystal that really has none."], "caution": "The crystal's structure or ground state is in some doubt; see the notes after the results.", "structure": {"cell": {"a": 8.725}, "sites": [["K", "4a", 0, 0, 0], ["K", "8c", 0.25, 0.25, 0.25], ["Cr", "4b", 0.5, 0.5, 0.5], ["F", "24e", 0.2815, 0, 0]], "relaxed_in": "r²SCAN+U (U = 1 eV on Cr)", "starting_structure": "a calculated one from the Materials Cloud three-dimensional crystals database, as copied in the data set Massive Atomic Diversity"}, "values": {"refractive_index_at_long_wavelengths": 1.42, "electronic_permittivity": 2.03, "refractive_index_at_589_nm": 1.43, "abbe_number": 86, "onset_of_direct_absorption_at_1_per_μm_eV": 8.92, "onset_above_band_gap_eV": 2.86, "onset_of_direct_absorption_at_10_per_μm_eV": 8.99, "direct_absorption_at_589_nm_per_μm": 0, "efficiency_of_an_ideal_solar_cell_0.5_μm_thick_by_direct_absorption_percent": 0.0}, "ground_state": {"method": "r²SCAN+U", "program": "dft", "energy_above_hull_meV_per_atom": 28, "magnetic_order": "ferromagnetic", "kind_of_order_is_decided_in_this_method": false}, "notes_on_the_results": {"notes": ["Every transition is moved up by 1.75 eV, which makes the least direct gap 6.06 eV, as in HSE06. That is also its band gap.", "The transition across r²SCAN+U's least direct gap, at X, is forbidden or nearly so: its Kane energy 2|p|²/m is under 0.01 eV. The first transition at that point whose mean Kane energy is 1 eV or more lies 3.03 eV higher.", "Direct absorption that is under 1 per μm, but can still matter in a thick piece, begins at the least direct gap of 6.06 eV.", "Up to 13 eV, the mean ε₂, smoothed, has peaks of 2.2 at 9.1 eV, 2.9 at 10.4 eV and 1.9 at 11.6 eV.", "The remaining notes are on the crystal's structure and ground state.", "The crystal lies 28 meV per atom above another structure of this formula, one built by analogy with a form of Na₃CrF₆, in space group P2_1/c.", "The magnetic order is undecided, since the lowest states are too close to rank with confidence."]}, "run_times": {"this_property": ["HSE06 single point with band energies (10 atoms, 3×3×3 k-mesh, bands at 3 k-points, spin-polarised): 21 s on 16 vCPUs (AMD EPYC).", "r²SCAN+U single point with independent-particle optics, 2 runs (10 atoms, 6×6×6 k-mesh, spin-polarised): 16 s (1 k-point for the optics, 25 empty bands) and 2.0 min (40 empty bands) on 4 vCPUs (AMD EPYC).", "Together these used 15 vCPU-minutes."]}}